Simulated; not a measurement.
{"formula": "La2Co3RhAs4", "space_group": "P-4m2", "property": "orbital make-up of the electronic states", "method": {"name": "r²SCAN, with Löwdin's projections of the states", "program": "our DFT code", "known_error": "In our tests on 61 crystals, our DFT code and VASP agreed within 0.05 eV on a centre and 1 point on a share nine times in ten, but another choice of orbitals often changes a share by 10 to 60% of itself, and typically moves a centre by 0.1 eV, or by 0.3 for an early metal's d and 0.7 for a metal's p."}, "notes": ["Our DFT code projects the states on free atoms' orbitals, made orthogonal by Löwdin's method, and our own script averages over energy, so counts and shares are approximate.", "A shell's centre is the mean energy of the middle 80% of its filled states, over all its element's atoms, and its marks are the means around their 10% and 90% points. Its count includes its share of the bonds, so a formally empty shell has one too.", "Energies are from the Fermi level, and states are counted down to −12 eV, or −17 for La 5d, As 4s and As 4p. A shell may have gaps between its marks, so its centre is a mean and needn't be a level. Weight in a distant band can pull a mark far out, and the centre too.", "Densities of states are of both spins, and are converged to about 5%, except beside narrow peaks and in dips. Those at the Fermi level are averaged over about 0.1 eV, so beside a steep edge they take in its tail.", "The rest of the states lies in shells that aren't named, such as most elements' outer s, or in no orbital, as between the atoms. Most metals' empty p shells aren't projected on, so their neighbours' counts and shares take in part of that weight.", "The d shell of La is wide enough to take in part of the neighbours' states, so its weight in the filled states and at the Fermi level can be too high.", "The f shell of La is empty in the free atom, so its count is mixed in from other states, and its weight in the filled states and at the Fermi level depends much on the projection.", "The remaining notes are on the crystal's structure and ground state.", "r²SCAN puts the magnetic metals Cr, Fe and Co too low in energy beside many of their compounds, so one that has been made can seem unstable, most of all where that element is among its competing phases.", "r²SCAN can give a metal moments that are too large, or that the real one lacks, and can choose the wrong order."], "structure": {"cell": {"a": 4.245, "c": 9.517}, "sites": [["La", "2g", 0, 0.5, 0.2565], ["Co", "1a", 0, 0, 0], ["Co", "2g", 0, 0.5, 0.6082], ["Rh", "1b", 0.5, 0.5, 0], ["As", "1c", 0.5, 0.5, 0.5], ["As", "1d", 0, 0, 0.5], ["As", "2g", 0, 0.5, 0.861]], "relaxed_in": "r²SCAN", "starting_structure": "a calculated one from the Alexandria database"}, "values": {"filled_shells": {"La 5d": {"electrons_per_atom": 2.3, "centre_eV": null, "lower_mark_eV": null, "upper_mark_eV": -0.5}, "La 4f": {"electrons_per_atom": 0.2, "centre_eV": -1.87, "lower_mark_eV": -5.4, "upper_mark_eV": -0.3}, "Co 3d": {"electrons_per_atom": 7.9, "centre_eV": -1.72, "lower_mark_eV": -3.8, "upper_mark_eV": -0.6}, "Rh 4d": {"electrons_per_atom": 8.4, "centre_eV": -2.62, "lower_mark_eV": -4.8, "upper_mark_eV": -0.9}, "As 4s": {"electrons_per_atom": 1.5, "centre_eV": -11.64, "lower_mark_eV": -12.7, "upper_mark_eV": -7.7}, "As 4p": {"electrons_per_atom": 3.6, "centre_eV": -4.03, "lower_mark_eV": -6.3, "upper_mark_eV": -1.3}}, "states_at_the_fermi_level_per_eV_per_atom": 0.44, "mean_states_per_eV_per_atom_in_ranges_from_the_fermi_level": {"−1.5 to 0 eV": 1.2, "−0.3 to 0 eV": 0.58, "0 to 0.3 eV": 0.41, "0 to 1.5 eV": 0.44}, "shares_at_the_fermi_level_percent": {"Co 3d": 41, "As 4p": 19, "La 5d": 19, "Rh 4d": 10, "La 4f": 3, "As 4s": 2, "the rest": 6}, "states_at_the_fermi_level_per_eV_per_atom_of_its_element": {"La 5d": 0.42, "La 4f": 0.077, "Co 3d": 0.61, "Rh 4d": 0.43, "As 4s": 0.018, "As 4p": 0.21}}, "ground_state": {"method": "r²SCAN", "program": "our DFT code", "energy_above_hull_meV_per_atom": 72, "magnetic_order": "antiferromagnetic"}, "notes_on_the_results": {"notes": ["Part of La 5d lies far down, among the s bands, which pull its lower mark down to −9.7 eV, and can pull its centre too, which comes out at −3.06 eV, so neither is given as a value.", "Within 1.5 eV of the Fermi level the density of states, per eV and atom and averaged over about 0.1 eV, is highest (2.21) at −1.45 eV. It stays above half of that from −1.83 to −0.53 eV, which reaches beyond those 1.5 eV. Within 1.5 eV of the Fermi level it is lowest (0.28) at +0.95 eV."]}, "run_times": {"this_property": ["Our DFT code, r²SCAN single point with density of states (20 atoms, 6×6×6 k-mesh, 12×12×12 k-mesh for the density of states, spin-polarised): 5.5 min on 16 vCPUs (AMD EPYC)."]}}